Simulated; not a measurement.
{"formula": "CsFeAsF6", "space_group": "C2", "property": "Bader charges", "method": {"name": "r²SCAN+U (U = 2.5 eV on Fe), with Bader's analysis of the density", "program": "our DFT code", "known_error": "In our tests on over 100 crystals, our DFT code's and VASP's mean charges of an element differed by 0.01 e in the median, and by about 0.3 e at most, in perchlorates, where our DFT code's match a calculation with all the electrons."}, "notes": ["Sites are numbered by element in the order of the structure's list, and are given only where an element's atoms differ by 0.05 e or more.", "A Bader charge is not an oxidation state: in a salt it's usually smaller, and in an alloy it also counts how the atoms share the space.", "Our own script averages the atoms' charges, and gives any maximum of the density on a bond between two like atoms of a non-metal or metalloid to those atoms.", "The remaining notes are on the crystal's structure and ground state.", "In our tests on five chlorides and bromides, the gap in r²SCAN with a U was up to 1.5 eV too narrow. We have tested no fluoride, whose gap may be several eV too narrow.", "r²SCAN+U can choose the wrong magnetic order, or give one to a crystal that really has none."], "caution": "The crystal's structure or ground state is in some doubt; see the notes after the results.", "values": {"mean_charges_e": {"Cs": 0.95, "Fe": 1.57, "As": 2.06, "F": -0.76}, "charges_of_unlike_sites_e": {"F1": -0.73, "F2": -0.77, "F3": -0.79}, "mean_basin_volumes_Å3": {"Cs": 37.7, "Fe": 10.8, "As": 14.1, "F": 15.9}}, "structure": {"cell": {"a": 6.129, "b": 8.924, "c": 6.25, "beta": 91.88}, "sites": [["Cs", "2a", 0, 0, 0], ["Fe", "2b", 0, 0.686, 0.5], ["As", "2b", 0, 0.3209, 0.5], ["F", "4c", 0.1101, 0.4714, 0.6657], ["F", "4c", 0.2305, 0.8376, 0.6632], ["F", "4c", 0.2074, 0.6978, 0.2777]], "relaxed_in": "r²SCAN+U (U = 2.5 eV on Fe)", "starting_structure": "a calculated one from the Alexandria database"}, "ground_state": {"method": "r²SCAN+U", "program": "our DFT code", "energy_above_hull_meV_per_atom": 118, "magnetic_order": "ferromagnetic", "kind_of_order_is_decided_in_this_method": false}, "notes_on_the_results": {"notes": ["The basins leave out 7% of the cell, where the density is under 0.001 electrons per bohr³.", "The remaining notes are on the crystal's structure and ground state.", "The magnetic order is undecided, since the lowest states are too close to rank with confidence."]}, "run_times": {"this_property": ["Our DFT code, r²SCAN+U single point with Bader charges (9 atoms, 216 k-points, spin-polarised): 30 s on 16 vCPUs (Intel Xeon)."]}}